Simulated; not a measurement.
{"film": "amorphous In–Ga–Zn oxide (In:Ga:Zn = 1:3:6)", "defect": "one added H", "series": "Added H atoms in amorphous In–Ga–Zn oxide (In:Ga:Zn = 1:3:6), from site to site", "method": "Plane-wave PAW DFT in our DFT code, at the one k-point (¼, ¼, ¼) and at the film's own fixed lattice. r²SCAN found the structures, with the middle of a smooth cutoff at 330 eV in the searches and then at 540 eV. HSE06, DD-PBE0 and HISS are single points at those structures, at 510 eV. DD-PBE0 has 1/ε∞ = 0.288 of exact exchange, by the film's calculated ε∞, and HISS is a double range-separated hybrid. An even number of electrons was relaxed without spin, and then tested for a lower magnetic state in r²SCAN, but in the hybrids only at saddles with a narrow gap. \"HSE06, relaxed\" is no single point, but has each structure converged again in HSE06. At each charge DFT relaxed starting structures about the site, and for a full shell that stayed there a learned potential proposed more. The lowest form at the site was taken, which needn't be the lowest in the cell. Where hops were searched, it then settled, step by step, into any lower minimum that it reaches with its electrons kept, either over less than 0.2 eV or, if that minimum is no hop away, by a way no higher than its lowest hop. Values are for the settled form unless they say otherwise. H was searched throughout one sphere, of radius 3.5 Å about an O, so its forms lie at different places. At +1 it's a hydroxyl. At −1 it was searched as H⁻ on metal, and separately as a hydroxyl beside two electrons that metals trap within 4.2 Å of the H, and a level takes the lower of those in each method unless it says otherwise. That second search mostly began by drawing two metals together as the O between them made way. It had no learned potential, hops or settling, so how fast its form arises is unknown, and charge 0 wasn't started from it. A formation energy has the Fermi level at the conduction edge, counts O from ½O₂ and H from ½H₂ at rest, and has Kumagai and Oba's correction for a charge's images. A level (q/q′) is the Fermi level at which those charges tie. Levels are counted from the same method's conduction edge in the perfect cell, with its atoms at rest, so a negative one is in the gap and a positive one in the band. That edge is at Γ, from a 2×2×2 mesh. Electrons that spread over more than a quarter of the atoms are the band's, and give no value. Atoms' shares and charges, lengths and harmonic wavenumbers are r²SCAN's. A free energy adds the ideal gas and three modes for each atom that comes or goes, and no other change in the film's vibrations or edges. To see whether the glass itself had relaxed, each full shell's form was undone, with any missing O put back in the best of up to 25 holes. A form one hop away wasn't, and may include such a gain. It's the end of one of the lowest few hops, and others may end lower. In, Ga and Zn count as bonded to O within 2.65, 2.35 and 2.5 Å, and to H within 2.45, 2.2 and 2.25. A bond to O is broken or made if it passes that by 0.15 Å on both sides. Coordinates are in Å from the O, the vacant site, the H or the middle of two H.", "film's_making": "The film is modelled by 8 cubic, periodic and stoichiometric cells of 154 atoms, with no surface and no hydrogen of their own. A learned potential cooled each from a melt, at 10 K/ps from 1,900 to 700 K, at no pressure. r²SCAN relaxed the cells to zero pressure, though a cube keeps a shear stress of about 1 GPa, and aged them: it put a vacancy (neutral, and +2) or a proton at each O, or a hydride beside each metal atom, relaxed, undid that and relaxed again, and kept any form that was over 0.04 eV lower with no O–O or metal–metal bond. A wider search can still find lower ones. A sputtered or ALD film isn't made so, and its structure may differ.", "known_errors": "At 34 sites r²SCAN's search was repeated with twice the effort and another seed. Of their 60 forms, 49 kept their energy within 0.05 eV. Seven came out lower, by up to 0.4 eV (about 30% of r²SCAN's gap), and four higher, by up to 0.75. Forms in five compositions were relaxed again in cells eight times as large, in r²SCAN at the lower cutoff and with no new search. Some bare vacancies then gave their electrons to the band, and fell by 0.4 to 1.5 eV (30% of r²SCAN's gap or more), so the small cell can hold forms that a film wouldn't. They were all three neutral ones whose filled level lay within 0.3 eV of the conduction edge, three of 13 from there to 0.7, and seven of nine at +1 within 0.6, but none of 13 deeper forms. With electrons kept at the defect, 39 levels moved by 0.05 eV (root mean square; 4% of that gap), and 81 formation energies by 0.06, but 20 others, in which more than five atoms move over 0.5 Å, by 0.18 (15%). At the same structures, 16 r²SCAN levels differed in VASP by 0.04 eV, and 40 formation energies by 0.07 (root mean squares; 3 and 5% of the gap). From each method's conduction edge, 29 levels lay on average 0.57 eV higher in r²SCAN than in the RPA with G₀W₀'s edge, and 0.40 higher in HSE06 (19 and 14% of G₀W₀'s gap). DD-PBE0's and HISS's differed from the RPA's by 2 and 5% of it (root mean squares), though their gaps are 17% wider. Those tests were made before the hydroxyl was searched at −1. With about twice the starts its energy stayed within 0.05 eV at 17 of 24 sites, fell at six, by up to 0.3 eV (about 25% of r²SCAN's gap), and rose at one, by 0.4. A site then also starts from the whole cell's other minima, which lowered about one in eight, by a median of 0.3 eV and up to 1.2. Others may be missed by as much. In cells eight times as large, 20 forms with two electrons trapped beside one H were relaxed again too. Five of the nine whose filled level lay over r²SCAN's conduction edge or within 0.3 eV of it gave them to the band, but none of 11 deeper ones. With their electrons kept, their levels moved by 0.05 eV (root mean square; 3% of r²SCAN's gap). With the hydroxyl, 13 r²SCAN levels differed in VASP by 0.02 eV (2% of the gap), and 11 lay on average 0.57 eV over the RPA's, HSE06's 0.36 over, DD-PBE0's 0.04 under and HISS's 0.06 over (19, 12, 1 and 2% of G₀W₀'s gap). The correction for images puts its whole charge at the H, which by a model of two point charges lowers its level by about 0.02 eV.", "lab_check": "We found no measured thermodynamic level or formation energy of this defect in an amorphous film, so those and their trends with composition are unchecked. r²SCAN and HSE06 make H a shallow donor in crystalline ZnO, In₂O₃ and β-Ga₂O₃, as H or muonium is observed to be, while DD-PBE0 and HISS put its (+1/−1) level 0.3 eV under β-Ga₂O₃'s conduction edge. In dense amorphous InGaZnO₄ each method makes the lowest H⁺ stabler than the lowest H⁻ up to the conduction edge, in all eight cells, and in HSE06 no neutral atom was stable at any of 58 sites, as measured carriers and muons imply. A hydroxyl beside two trapped electrons, which was searched after that check, is stabler than the cell's lowest H⁺ at the edge in one of them in DD-PBE0 and HISS, and in none in r²SCAN or HSE06. With no bar set, H⁻'s filled level there (at the 50 or so sites where it stood out from the valence band) was on average 27% shallower in HSE06 than a measured state that grows with H but may be OH's, and 3 to 6% deeper in HISS and DD-PBE0. Five of hydrogen's harmonic wavenumbers in crystalline ZnO and In₂O₃ were 5.3% from measured ones in r²SCAN (root mean square, with the stretches' anharmonicity taken out), which just misses our bar of 5%. HSE06's gap of amorphous InGaZnO₄ is 21% under measured ones, and DD-PBE0's and HISS's are 8 to 9% over.", "cell": {"atoms": "In7 Ga21 Zn42 O84", "side_Å": 12.36, "film's_density_g/cm³": 5.44}, "site": "cell 5, site 107, an O that was chosen at random, apart from its cell's others", "cell's_gap_eV": {"r²SCAN": 1.35, "HSE06": 2.53, "DD-PBE0": 3.6, "HISS": 3.42, "HSE06, relaxed": 2.58}, "calculated_static_permittivity_in_the_correction": 11.7, "charges": [{"charge": "+1", "starting_structures": "59, of which 9 went to another place or bonding", "hydrogen_is": "a hydroxyl", "hydrogen": [{"nearest_O_Å": 0.975, "next_O_Å": 2.4, "between_those_O_Å": 3.3, "nearest_O's_metals": "Ga at 1.93 Å (4 O), Ga at 1.98 Å (4 O)", "Bader_charge_e": 0.61}], "from_the_chosen_site_Å": 1.14, "film's_change": {"furthest_move": "Zn by 0.31 Å"}, "atoms_within_3.5_Å_xyz": "H 0.00 0.00 0.00; O 0.36 0.85 -0.31; O -0.11 -1.86 1.51; Ga 1.66 0.43 -1.74; Ga -1.02 2.13 -0.74; O 0.64 -0.81 -2.55; Zn 0.90 0.90 2.51; O 2.30 -0.23 1.81; O -2.41 1.27 -1.56; In 2.00 -2.35 1.35", "H's_wavenumbers_cm⁻¹": [3589, 1078, 632], "formation_energy_eV": {"r²SCAN": -0.57, "HSE06": -0.34, "DD-PBE0": 0.09, "HISS": -0.03, "HSE06, relaxed": -0.31}, "of_which_the_images'_correction_in_r²SCAN_eV": 0.14, "to_add_for_a_free_energy_eV": {"for its H, against 0.05 bar of H₂": {"100 °C": 0.44}}}, {"charge": "0", "searched_without": "any start from the hydroxyl beside trapped electrons, which with one electron may be a form too, and the lowest", "starting_structures": "2, of which 1 gave electrons to the conduction band", "hydrogen_is": "H on metal", "hydrogen": [{"nearest_O_Å": 2.331, "its_metals": "Zn at 1.81 Å (4 O)", "Bader_charge_e": -0.1}], "from_the_chosen_site_Å": 2.49, "film's_change": {"furthest_move": "Zn by 0.17 Å"}, "formation_energy_eV": {"r²SCAN": 2.09, "HSE06": 2.36, "DD-PBE0": 2.39, "HISS": 2.45}}, {"charge": "−1", "searched_as": "H⁻ on metal", "starting_structures": "45, of which 9 went to another place or bonding and 7 gave electrons to the conduction band", "hydrogen_is": "H on metal", "hydrogen": [{"nearest_O_Å": 2.321, "its_metals": "Zn at 1.65 Å (4 O), Zn at 1.70 Å (3 O)", "Bader_charge_e": -0.4}], "from_the_chosen_site_Å": 5.75, "film's_change": {"furthest_move": "Zn by 1.32 Å", "move_over_0.5_Å": "1 Zn", "bonds_broken": "2 Zn–O"}, "atoms_within_3.5_Å_xyz": "H 0.00 0.00 0.00; Zn -1.12 1.19 0.27; Zn 1.46 0.86 0.02; O 0.54 -2.07 -0.90; O 0.68 1.96 1.47; O -2.79 0.24 -0.49; Ga -0.33 -1.54 -2.39; O -1.22 2.31 -1.36; Zn 0.20 1.74 -2.57; O 1.92 1.82 -1.63; O 3.09 -0.13 -0.37; O -0.40 0.04 -3.23; Ga -2.93 -1.60 -0.29; O -1.96 -2.63 0.79; Zn -0.19 -3.35 0.38; O -0.61 -0.05 3.38; O -2.38 1.87 1.63; In 2.65 -2.09 -0.86", "H's_wavenumbers_cm⁻¹": [1447, 1306, 509], "highest_filled_Kohn–Sham_level_with_over_8%_on_H,_where_near_or_over_the_valence_edge_eV": {"r²SCAN": -0.99, "HSE06": -2.04, "DD-PBE0": -3.09, "HISS": -2.87, "HSE06, relaxed": -2.08}, "formation_energy_eV": {"r²SCAN": 0.82, "HSE06": 0.54, "DD-PBE0": 0.03, "HISS": -0.13, "HSE06, relaxed": 0.51}, "of_which_the_images'_correction_in_r²SCAN_eV": 0.11, "to_add_for_a_free_energy_eV": {"for its H, against 0.05 bar of H₂": {"100 °C": 0.32, "250 °C": 0.44}}}, {"charge": "−1", "searched_as": "a hydroxyl beside two trapped electrons", "starting_structures": "88, of which 26 gave electrons to the conduction band, 8 went to another place or bonding and 1 trapped their charge elsewhere in the film", "hydrogen_is": "a hydroxyl", "hydrogen": [{"nearest_O_Å": 0.981, "next_O_Å": 1.69, "between_those_O_Å": 2.59, "nearest_O's_metals": "Ga at 1.96 Å (5 O), Zn at 2.11 Å (5 O)", "Bader_charge_e": 0.61}], "trapped_electrons": {"of_the_highest_filled_level": "In with 3 O has 21% (and gains 0.73 e), Zn with 3 O has 17% (and gains 0.40 e)", "closest_of_those_metals": "In–Zn at 2.60 Å, against 3.30 in the perfect film"}, "from_the_chosen_site_Å": 2.59, "film's_change": {"furthest_move": "O by 2.99 Å", "move_over_0.5_Å": "2 O and 1 Zn", "bonds_broken": "2 In–O and 6 Zn–O", "bonds_made": "1 Ga–O and 2 Zn–O"}, "atoms_within_3.5_Å_xyz": "H 0.00 0.00 0.00; O -0.85 0.49 -0.06; O 0.93 -1.25 0.67; Ga -2.23 -0.51 0.89; O 1.47 1.91 -1.13; Zn 1.76 1.81 0.93; Ga 0.20 -2.76 -0.09; O -1.83 -2.19 -0.04; Zn -1.56 2.23 0.89; In 0.58 -0.62 2.74; O -1.51 -0.77 2.58; O 0.19 2.48 1.92; O 0.09 -2.58 -1.98; Ga -0.03 2.85 -1.68; O -3.13 1.09 0.31; O 3.21 0.53 0.76; In 3.00 -1.60 0.26; Zn -1.85 -2.13 -2.01", "H's_wavenumbers_cm⁻¹": [3364, 1020, 869], "trapped_electrons'_Kohn–Sham_level_eV": {"r²SCAN": -0.59, "HSE06": -1.29, "DD-PBE0": -2.25, "HISS": -1.86, "HSE06, relaxed": -1.29}, "formation_energy_eV": {"r²SCAN": 0.9, "HSE06": 0.64, "DD-PBE0": 0.19, "HISS": 0.26, "HSE06, relaxed": 0.62}, "of_which_the_images'_correction_in_r²SCAN_eV": 0.1, "to_add_for_a_free_energy_eV": {"for its H, against 0.05 bar of H₂": {"100 °C": 0.44}}, "relaxed_at_+1,_in_r²SCAN_at_the_lower_cutoff": {"over_the_form_given_at_+1_eV": 1.34, "film's_furthest_atom_from_its_first_place_Å": 3.04}}], "level_(+1/−1)_from_the_conduction_edge_eV": {"r²SCAN": 0.7, "HSE06": 0.44, "DD-PBE0": -0.03, "HISS": -0.05, "HSE06, relaxed": 0.41}, "that_level_with_each_form_at_−1_eV": {"searched as H⁻ on metal": {"r²SCAN": 0.7, "HSE06": 0.44, "DD-PBE0": -0.03, "HISS": -0.05, "HSE06, relaxed": 0.41}, "searched as a hydroxyl beside two trapped electrons": {"r²SCAN": 0.74, "HSE06": 0.49, "DD-PBE0": 0.05, "HISS": 0.15, "HSE06, relaxed": 0.47}}, "stable_charge_at_the_conduction_edge,_before_any_hop": {"r²SCAN": "+1", "HSE06": "+1", "DD-PBE0": "−1", "HISS": "−1", "HSE06, relaxed": "+1"}, "those_methods_agree_on_it": false, "notes": ["At charge 0, in relaxed HSE06, the electrons lie in the conduction band, so there is no value.", "At charge 0, the program warns of gap_may_close in relaxed HSE06.", "At charge 0, relaxing in HSE06 led to another structure, with a move of 1.8 Å, so that has no value.", "In the first form at −1, it settled outside the places or the bonding that were searched, and the values are for where it went.", "In the second form at −1, the film doesn't go back once the defect is undone, but in r²SCAN stays 2.29 eV over where it began."], "note_on_the_runs": "A run of rough relaxations has up to four, with the time of all and the steps of the longest.", "run_times": ["rough r²SCAN relaxations of a search, in our DFT code, 32 runs (154 to 155 atoms): 47 to 405 s each on 8 vCPUs (AMD EPYC).", "relaxations with a learned potential, and not DFT, 2 runs (155 atoms): 5 to 7 s each on one shared H100.", "r²SCAN relaxation and single point, in our DFT code, 6 runs (154 to 155 atoms): 130 to 794 s each on 8 vCPUs (AMD EPYC, Intel Xeon).", "single points in HSE06, DD-PBE0, HISS, with the search for lower states, in our DFT code, 4 runs (154 to 155 atoms): 34 to 65 s each on one H200.", "HSE06 relaxation and single point, in our DFT code, 4 runs (154 to 155 atoms): 19 to 48 s each on one H200.", "r²SCAN force constants by finite differences, in our DFT code, 3 runs (155 atoms): 129 to 406 s each on 8 vCPUs (AMD EPYC).", "the molecule H₂ in each method, in our DFT code (2 atoms): 46 s on one H200.", "rough r²SCAN relaxations of a search, in our DFT code, 26 runs (154 to 155 atoms): 81 to 2,005 s each on 4 vCPUs (AMD EPYC, Intel Xeon).", "single points in HSE06, DD-PBE0, HISS, with the search for lower states, in our DFT code (155 atoms): 642 s on 16 vCPUs (AMD EPYC).", "HSE06 relaxation and single point, in our DFT code (155 atoms): 465 s on 16 vCPUs (Intel Xeon).", "r²SCAN relaxation and single point, in our DFT code (154 atoms): 11 s on one H200.", "single points in r²SCAN, HSE06, DD-PBE0, HISS, with the search for lower states, in our DFT code (154 atoms): 94 s on one H200.", "single points in HSE06, with the search for lower states, in our DFT code (154 atoms): 34 s on one H200."]}